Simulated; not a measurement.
{"formula": "Sr2Pd4In3Ge", "space_group": "P-4m2", "property": "optical response and colour of a metal", "method": {"name": "r²SCAN", "program": "dft", "known_error": "In our tests on 21 metals, its reflectance near 633 nm missed the measured one by 4 percentage points in the median, but by 19 to 28 in copper, TiN and AuAl₂, and in an earlier test by 38 in VN."}, "notes": ["The spectrum is that of independent particles, without local fields or spin–orbit coupling. The free electrons' damping isn't calculated, but taken as 0.1 eV. The transitions between bands are smeared by 0.1 eV, and their lifetimes, which would smooth peaks and dips, are left out.", "A reflectance is a flat surface's at normal incidence, and the colour is that of its mirror reflection in daylight. They and ε are means over polarisations. The film is free-standing and has that mean ε, and the sunlight is AM1.5G. The sphere is far smaller than the wavelength, and a value for a range is a mean over photon energy.", "The lowest plasmon is taken as the first energy at which ε₁ rises through zero with an ε₂ under 2, or under 5 if that zero is sharp. The strongest peak of energy loss can lie far higher. Over 8 eV ε₁ often grazes zero, so the plasmon can be many eV wide, and another zero could have counted. Its energy hasn't been tested against measurement."], "structure": {"cell": {"a": 4.703, "c": 10.249}, "sites": [["Sr", "2g", 0, 0.5, 0.2467], ["Pd", "1a", 0, 0, 0], ["Pd", "1b", 0.5, 0.5, 0], ["Pd", "2g", 0, 0.5, 0.6157], ["In", "1c", 0.5, 0.5, 0.5], ["In", "2g", 0, 0.5, 0.8757], ["Ge", "1d", 0, 0, 0.5]], "relaxed_in": "r²SCAN", "starting_structure": "a calculated one from the Alexandria database"}, "values": {"unscreened_plasma_energy_of_free_electrons_eV": 4.48, "least_unscreened_plasma_energy_over_polarisations_eV": 3.17, "polarisation_of_plasmon_and_onset": "across c", "lowest_plasmon_eV": 10.76, "interband_onset_eV": null, "reflectance_percent": {"450 nm": 51, "550 nm": 71, "633 nm": 76, "650 nm": 76}, "permittivity_at_633_nm": {"ε1": -13, "ε2": 9.1}, "interband_ε2": {"0.5 eV": 93, "0.75 eV": 58, "1 eV": 43, "1.25 eV": 27, "1.5 eV": 19, "2 eV": 8.2, "3 eV": 4.9, "5 eV": 5.1}, "plasmonic_quality_−ε1/ε2_at_633_nm": 1.5, "colour_CIELAB": {"L*": 87, "a*": -2, "b*": 16, "C*": 16}, "sunlight_absorbed_by_an_opaque_piece_percent": 29, "daylight_through_a_10_nm_film_percent": 45, "width_of_hyperbolic_range_eV": 0.0, "absorption_of_a_small_sphere_in_water_um2_per_um3": {"400 to 700 nm": 37, "700 to 1350 nm": 3.6}, "mean_interband_ε2_from_800_to_2500_nm": 43}, "ground_state": {"method": "r²SCAN", "program": "dft", "energy_above_hull_meV_per_atom": 67, "magnetic_order": "none"}, "notes_on_the_results": {"notes": ["The free electrons' plasma energy is 4.48 eV (5.0 across c and 3.2 along c). The plasmon is given for light polarised across c, where the crystal conducts best. That polarisation's ε₁ first rises through zero at 4.17 eV, but with an ε₂ of 4.3 that is too damped to count as a plasmon. With such a loss a zero counts only if its width is under a fifth of its energy, and this one's width is 3.90 eV. The lowest zero that is sharp, or has little loss, is the plasmon at 10.76 eV.", "Up to 8 eV, the mean ε₂ of the transitions between bands has a local peak of 5.7 at 4.7 eV. For light polarised across c, the ε₂ of the transitions between bands is already over 1 at 0.3 eV, the lowest energy that is looked at, so no onset is given. A clear window, in which it stays under 1 just above the plasmon, is looked for only where the plasmon lies under 5 eV.", "At 633 nm, depending on the polarisation, it reflects 77% across c and 73% along c, a contrast of 3 points by the unrounded values.", "The absorption of a small sphere of it in water has no strong, clear peak between 0.5 and 5 eV, but rises to 77 μm² per μm³ by 5 eV. The sphere's plasmon needs ε₁ near −3.5 and a small ε₂.", "From 3.54 eV to 4.16 eV, ε₁ is negative for one polarisation and positive for another, and that is the widest of several such stretches. But to count as hyperbolic it has to be larger in size than ε₂ in both, and no such range is 0.05 eV wide. Within that stretch it comes nearest at 3.96 eV, where ε is −0.55 + 4.4i across c and 0.58 + 4.9i along c."]}, "run_times": {"this_property": ["r²SCAN single point with independent-particle optics (10 atoms, 294 k-points, 147-point k-mesh for the optics, 170 bands, k·p interpolation between the k-points): 2.7 min on 4 vCPUs (AMD EPYC)."]}}